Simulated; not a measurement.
{"series": "Loss of X from B(OMe)X2 as a radical, in the gas", "what_changes": "the ligand X", "about": "These values are gathered from the members' own records, and the series may have further members that aren't given here. A pair of members is compared in the methods that have both. The methods disagree on it if two put it in opposite orders, each by more than any stated margin, and it's otherwise too close to tell if one is within that margin. Signs are counted likewise. A percentage is null where the mean size is within the margin. Agreement between methods doesn't show that they're right.", "quantities": [{"quantity": "the reaction's enthalpy at 298 K, in kJ/mol", "methods_and_checks": ["Single points, in Gaussian bases, on PBE0-D3(BJ) structures, with shared vibrational and spin–orbit terms. CCSD(T) is in a triple-zeta basis, with MP2's correction to quadruple zeta. A member may never have been made. The check that follows covers only the members that are marked as within it. On 36 measured main-group bond enthalpies (nearly all to H, halogens or alkyls, and none of them to Ga or In), ωB97M-V is off by a mean of 10 kJ/mol (3.1%), and passes the marks that were set beforehand."], "members": [{"member": "BH2(OMe) (X = H)", "ωB97M-V": 440.0, "PBE0-D3(BJ)": 418.0, "r²SCAN-D4": 415.1, "ωB97M(2)": 437.0, "CCSD(T)": 435.6}, {"member": "BMe2(OMe) (X = Me)", "ωB97M-V": 437.0, "PBE0-D3(BJ)": 417.2, "r²SCAN-D4": 397.4, "ωB97M(2)": 433.6, "CCSD(T)": 425.3}, {"member": "BCl2(OMe) (X = Cl)", "ωB97M-V": 511.1, "PBE0-D3(BJ)": 494.8, "r²SCAN-D4": 489.7, "ωB97M(2)": 504.3, "CCSD(T)": 496.3}], "agreement": {"margin": 4.0, "all methods": {"on_each_member's_sign": {"agree": 3, "disagree": 0}, "on_each_pair's_order": {"agree": 2, "disagree": 0, "too_close_to_tell": 1}}, "PBE0-D3(BJ) against ωB97M-V": {"on_each_member's_sign": {"agree": 3, "disagree": 0}, "on_each_pair's_order": {"agree": 2, "disagree": 0, "too_close_to_tell": 1}, "mean_difference": -19.4, "mean_absolute_difference_as_percent_of_the_mean_size": 4.2, "mean_absolute_difference_in_changes_between_members_as_percent_of_their_mean_size": 7.7}, "r²SCAN-D4 against ωB97M-V": {"on_each_member's_sign": {"agree": 3, "disagree": 0}, "on_each_pair's_order": {"agree": 2, "disagree": 0, "too_close_to_tell": 1}, "mean_difference": -28.6, "mean_absolute_difference_as_percent_of_the_mean_size": 6.2, "mean_absolute_difference_in_changes_between_members_as_percent_of_their_mean_size": 24.6}, "ωB97M(2) against ωB97M-V": {"on_each_member's_sign": {"agree": 3, "disagree": 0}, "on_each_pair's_order": {"agree": 2, "disagree": 0, "too_close_to_tell": 1}, "mean_difference": -4.4, "mean_absolute_difference_as_percent_of_the_mean_size": 1.0, "mean_absolute_difference_in_changes_between_members_as_percent_of_their_mean_size": 5.1}, "CCSD(T) against ωB97M-V": {"on_each_member's_sign": {"agree": 3, "disagree": 0}, "on_each_pair's_order": {"agree": 2, "disagree": 0, "too_close_to_tell": 1}, "mean_difference": -10.3, "mean_absolute_difference_as_percent_of_the_mean_size": 2.2, "mean_absolute_difference_in_changes_between_members_as_percent_of_their_mean_size": 14.0}}}, {"quantity": "the length of the bond that breaks, in Å", "methods_and_checks": ["Relaxed in PBE0-D3(BJ), in the DFT code. On 33 measured gas-phase bond lengths, PBE0-D3(BJ) is off by a mean of 0.009 Å (0.5%), and passes the marks that were set beforehand."], "members": [{"member": "BH2(OMe) (X = H)", "PBE0-D3(BJ)": 1.203}, {"member": "BMe2(OMe) (X = Me)", "PBE0-D3(BJ)": 1.576}, {"member": "BCl2(OMe) (X = Cl)", "PBE0-D3(BJ)": 1.762}]}]}